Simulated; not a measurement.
{"formula": "Mg2Zn", "space_group": "P-62m", "property": "optical response and colour of a metal", "method": {"name": "r²SCAN", "program": "dft", "known_error": "In our tests on 21 metals, its reflectance near 633 nm missed the measured one by 4 percentage points in the median, but by 19 to 28 in copper, TiN and AuAl₂, and in an earlier test by 38 in VN."}, "notes": ["The spectrum is that of independent particles, without local fields or spin–orbit coupling. The free electrons' damping isn't calculated, but taken as 0.1 eV. The transitions between bands are smeared by 0.1 eV, and their lifetimes, which would smooth peaks and dips, are left out.", "A reflectance is a flat surface's at normal incidence, and the colour is that of its mirror reflection in daylight. They and ε are means over polarisations. The film is free-standing and has that mean ε, and the sunlight is AM1.5G. The sphere is far smaller than the wavelength, and a value for a range is a mean over photon energy.", "The lowest plasmon is taken as the first energy at which ε₁ rises through zero with an ε₂ under 2, or under 5 if that zero is sharp. The strongest peak of energy loss can lie far higher. Over 8 eV ε₁ often grazes zero, so the plasmon can be many eV wide, and another zero could have counted. Its energy hasn't been tested against measurement."], "structure": {"cell": {"a": 7.837, "c": 3.225}, "sites": [["Mg", "3f", 0.3793, 0, 0], ["Mg", "3g", 0.7173, 0, 0.5], ["Zn", "1a", 0, 0, 0], ["Zn", "2d", "1/3", "2/3", 0.5]], "relaxed_in": "r²SCAN", "starting_structure": "a calculated one from the Alexandria database"}, "values": {"unscreened_plasma_energy_of_free_electrons_eV": 5.85, "least_unscreened_plasma_energy_over_polarisations_eV": 5.59, "polarisation_of_plasmon_and_onset": "along c", "lowest_plasmon_eV": 11.46, "interband_onset_eV": null, "reflectance_percent": {"450 nm": 86, "550 nm": 86, "633 nm": 85, "650 nm": 85}, "permittivity_at_633_nm": {"ε1": -35, "ε2": 21}, "interband_ε2": {"0.5 eV": 133, "0.75 eV": 78, "1 eV": 58, "1.25 eV": 69, "1.5 eV": 63, "2 eV": 20, "3 eV": 5.4, "5 eV": 1.1}, "plasmonic_quality_−ε1/ε2_at_633_nm": 1.7, "colour_CIELAB": {"L*": 94, "a*": 0, "b*": 0, "C*": 0}, "sunlight_absorbed_by_an_opaque_piece_percent": 17, "daylight_through_a_10_nm_film_percent": 15, "width_of_hyperbolic_range_eV": 0.0, "absorption_of_a_small_sphere_in_water_um2_per_um3": {"400 to 700 nm": 5.7, "700 to 1350 nm": 1.6}, "mean_interband_ε2_from_800_to_2500_nm": 77}, "ground_state": {"method": "r²SCAN", "program": "dft", "energy_above_hull_meV_per_atom": 12, "magnetic_order": "none"}, "notes_on_the_results": {"notes": ["The free electrons' plasma energy is 5.85 eV (5.6 across c and 6.3 along c). The plasmon is given for light polarised along c, where the crystal conducts best. With the transitions between bands, the lowest plasmon lies at 11.46 eV, where that polarisation's ε₁ rises through zero and ε₂, with the free electrons' part, is 0.22.", "Up to 8 eV, the mean ε₂ of the transitions between bands has a local peak of 85 at 1.4 eV. For light polarised along c, the ε₂ of the transitions between bands is already over 1 at 0.3 eV, the lowest energy that is looked at, so no onset is given. A clear window, in which it stays under 1 just above the plasmon, is looked for only where the plasmon lies under 5 eV.", "The absorption of a small sphere of it in water has no strong, clear peak between 0.5 and 5 eV, but rises to 180 μm² per μm³ by 5 eV. The sphere's plasmon needs ε₁ near −3.5 and a small ε₂.", "From 1.08 eV to 1.34 eV, ε₁ is negative for one polarisation and positive for another. But to count as hyperbolic it has to be larger in size than ε₂ in both, and no such range is 0.05 eV wide. Within that stretch it comes nearest at 1.20 eV, where ε is 23 + 60i across c and −80 + 69i along c.", "The remaining notes are on the crystal's structure and ground state.", "Another structure of this formula, one from Alexandria in space group Ibam, lies 7 meV per atom below the crystal."]}, "run_times": {"this_property": ["r²SCAN single point with independent-particle optics (9 atoms, 504 k-points, 101 bands, k·p interpolation between the k-points): 95 s on 4 vCPUs (AMD EPYC)."]}}